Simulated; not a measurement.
{"formula": "Y6MgRu5", "space_group": "Immm", "property": "electric field gradients and quadrupole couplings", "method": {"name": "r²SCAN", "program": "dft", "known_error": "In our tests on 74 crystals, 83 quadrupole couplings of various elements lay typically 10% from the measured ones, and within 25% four times in five, though small ones can be far off."}, "notes": ["The gradients are for atoms at rest. Vzz is the tensor's principal value of largest size. A coupling is the size of eQVzz/h, for the isotope's tabulated quadrupole moment Q (Stone, IAEA, INDC(NDS)-0833, 2021). A site's number counts its element's sites in the structure's order."], "caution": "Some of these results are doubtful; see the notes after them.", "values": {"sites": {"Y1": {"Vzz_1e21_V_per_m2": -3.05, "asymmetry": 0.87}, "Y2": {"Vzz_1e21_V_per_m2": 2.38, "asymmetry": 0.2}, "Mg": {"Vzz_1e21_V_per_m2": 0.53, "asymmetry": 0.22, "Vzz_axis": "along b", "isotope": "25Mg", "quadrupole_coupling_size_MHz": 2.57, "highest_NQR_line_MHz": 0.763}, "Ru1": {"Vzz_1e21_V_per_m2": 3.3, "asymmetry": 0.71, "isotope": "101Ru", "quadrupole_coupling_size_MHz": 36.7, "highest_NQR_line_MHz": 10.2}, "Ru2": {"Vzz_1e21_V_per_m2": 1.58, "asymmetry": 0.19, "isotope": "101Ru", "quadrupole_coupling_size_MHz": 17.6, "highest_NQR_line_MHz": 5.24}, "Ru3": {"Vzz_1e21_V_per_m2": 1.37, "asymmetry": 0.35, "isotope": "101Ru", "quadrupole_coupling_size_MHz": 15.3, "highest_NQR_line_MHz": 4.47}}}, "structure": {"cell": {"a": 4.876, "b": 6.925, "c": 14.526}, "sites": [["Y", "4g", 0, 0.2673, 0], ["Y", "8l", 0, 0.2413, 0.3268], ["Mg", "2b", 0, 0.5, 0.5], ["Ru", "2c", 0.5, 0.5, 0], ["Ru", "4i", 0, 0, 0.1614], ["Ru", "4j", 0.5, 0, 0.3333]], "relaxed_in": "r²SCAN", "starting_structure": "a calculated one from the Alexandria database"}, "ground_state": {"method": "r²SCAN", "program": "dft", "energy_above_hull_meV_per_atom": 31, "magnetic_order": "none"}, "notes_on_the_results": {"notes": ["At Y1, Y2, Ru1, Ru2 and Ru3, a coarser mesh of k-points may change the gradient by up to a quarter, or by 0.04 × 10²¹ V/m² where it is small.", "Where the asymmetry is near 1, Vzz's sign and axis say little."]}, "run_times": {"this_property": ["r²SCAN single point with electric field gradients, 2 runs (12 atoms): 9 s (360 k-points) and 19 s (960 k-points) on 16 vCPUs (AMD EPYC)."]}}